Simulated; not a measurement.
{"formula": "KSm(SO4)2", "space_group": "P-1", "property": "effective masses", "method": {"name": "r²SCAN without spin–orbit coupling or phonons, as the bare bands' conductivity masses, averaged over each edge's carriers at 300 K", "program": "Our DFT code and BoltzTraP2 26.3.1"}, "notes": ["A carrier's mass is the harmonic mean over directions.", "The distance to the next band is the least at one k-point, among the states within 0.1 eV of the edge.", "A density-of-states mass gives the effective density of states at 300 K, and can lie under the conductivity mass where a band isn't parabolic.", "Real 4f levels, which are left out, can lie within the gap, and then take the place of a band edge.", "Values are capped at 50 mₑ. A heavier mass is only rough, and the interpolation's noise can make it far too light.", "Coordinates of k are in the reciprocal axes of the conventional cell.", "The remaining notes are on the crystal's structure and ground state.", "Sm is calculated as trivalent, with its 4f electrons held in the core, so their moment and levels are left out. Its PAW file is pslibrary's, regenerated with an added f projector that was set by agreement with VASP.", "Sm's empty 4f level may really lie below the conduction band, and narrow the gap.", "The gap in r²SCAN is usually too narrow, unless a real 4f level lies inside it."], "caution": "Some of these results are doubtful; see the notes after them.", "values": {"electron_mass_mₑ": 6.4, "electron_masses_by_direction_mₑ": {"at 12° from [1−1−1]": 4.6, "at 18° from b": 6.0, "at 23° from [101]": 12}, "electron_density_of_states_mass_mₑ": 5.6, "effective_density_of_conduction_states_at_300_K_per_cm3": 3.3e+20, "conduction_bottom_at": "zone-boundary point k = (0.5, 0, 0)", "distance_to_the_next_conduction_band_eV": 0.11, "hole_mass_mₑ": 9.2, "hole_masses_by_direction_mₑ": {"at 3° from b": 3.9, "at 13° from [101]": 18, "at 21° from a": "over 50"}, "hole_density_of_states_mass_mₑ": 13, "effective_density_of_valence_states_at_300_K_per_cm3": 1.1e+21, "valence_top_at": "zone-boundary point k = (0, 0, 0.5)", "distance_to_the_next_valence_band_eV": 0.01}, "structure": {"cell": {"a": 5.441, "b": 6.866, "c": 8.8, "alpha": 96.78, "beta": 92.04, "gamma": 89.61}, "sites": [["K", "2i", 0.2487, 0.339, 0.3018], ["Sm", "2i", 0.2098, 0.192, 0.7774], ["S", "2i", 0.2557, 0.8214, 0.434], ["S", "2i", 0.2663, 0.72, 0.9472], ["O", "2i", 0.0395, 0.6878, 0.4281], ["O", "2i", 0.1166, 0.6709, 0.074], ["O", "2i", 0.1939, 0.963, 0.3243], ["O", "2i", 0.1645, 0.8975, 0.889], ["O", "2i", 0.2614, 0.557, 0.8215], ["O", "2i", 0.302, 0.9172, 0.5901], ["O", "2i", 0.4757, 0.7043, 0.3851], ["O", "2i", 0.4755, 0.2437, 0.9972]], "relaxed_in": "r²SCAN", "starting_structure": "a guess, made by putting other elements into another crystal's structure, and relaxing or resizing it with learned potentials"}, "ground_state": {"method": "r²SCAN", "program": "our DFT code", "energy_above_hull_meV_per_atom": 6, "magnetic_order_without_4f_moments": "none"}, "notes_on_the_results": {"notes": ["Holes, whose edge lies at the zone-boundary point k = (0, 0, 0.5): 3.91 mₑ at 3° from b, 18.0 at 13° from [101] and 76 at 21° from a, with a harmonic mean of 9.24. Their density-of-states mass, with all bands and valleys, is 12.6 mₑ. At the edge's own wavevector, the next band lies 0.15 eV lower. Among the states within 0.1 eV of the edge, that vertical distance falls to about 0.01 eV.", "The remaining notes are on the crystal's structure and ground state.", "The crystal lies 6 meV per atom above another structure of this formula, one from the Materials Project in space group P2_1/c."], "on_the_method": {"known_error": "We have no test on bands as narrow as its electrons' and holes', whose masses depend strongly on the functional, and whose real carriers often hop as small polarons."}}, "run_times": {"this_property": ["Our DFT code, r²SCAN single point with band energies, 5 runs (24 atoms, 36 k-points): from 7 s (bands at 80 k-points) to 67 s (bands at 320 k-points) on 16 vCPUs, summing to 2.6 min.", "Our DFT code, r²SCAN single point with band energies (24 atoms, 36 k-points, bands at 1 k-point): 27 s on 4 vCPUs (Intel Xeon).", "BoltzTraP2, band interpolation and Boltzmann transport (24 atoms, 10 bands, 427 irreducible k-points): 5 s on 4 vCPUs (AMD EPYC).", "Together these used 45 vCPU-minutes."]}}